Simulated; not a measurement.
{"material": "amorphous SiO₂/largely crystalline HfO₂ with an oxide layer of 75% Tc and 25% Na", "family": "dipole layers between amorphous silica and largely crystalline hafnia", "design": {"dopant": "Na", "codopant": "Tc", "share": 75}, "added_cations_1e14_per_cm2": {"Na": 1.81, "Tc": 5.44}, "method": "Learned potentials made this structure. NEP89 quenched the two films, and PET-MAD relaxed them, and then, with every mass set to 25 u, melted the middle of the stack at 5000 K, held it at 3200 K for 4.5 ps, cooled it to 1400 K in 9 ps and then to 100 K, and relaxed it. r²SCAN at 500 eV (PAW, Γ point, dipole correction) then relaxed it for up to 12 steps, towards 0.12 eV/Å. Atoms tagged 0 stayed where the potentials put them, and those tagged 2 moved as one body. The undoped stacks' and crystalline oxides' values were calculated beforehand in the DFT code, with the same PAW files. A threshold shift is the vacuum step of a blank, which is the same stack with a layer of HfO₂, less this stack's. In trials with Tc alone, no chain of bonds joined the silica to the hafnia in 8 of 11 cells. The shift of such a cell is that of two separate faces with the oxide between them, and not of a bonded gate stack.", "check_against_measurements": "This method missed its check: for six elements, differences between mean shifts were 0.32 V off, where 0.25 was allowed and predicting no change gives 0.44. That supports a large change's direction, and not its size. The other quantities are unchecked. No measured shift was compared for Na. No measured shift was compared for Tc.", "limits": "There is no silicon channel, gate metal or fixed charge, and the layer was put at the interface by hand. The potentials have no explicit long-range electrostatics. PET-MAD's energies favour large dipoles more than r²SCAN's do, so it probably exaggerates differences between layers. The slab's free faces can set its gap. The melt's height is fixed by an assumed volume for each oxide, which the added thickness mostly repeats.", "note": "This is one small glass. Its step scatters from glass to glass by 0.6 to 1.2 V, depending on the layer, so only the mean of many is a prediction. A state's shares are as the DFT code divides it among the atoms, and another division would give other shares.", "zero_of_the_shifts": "The blank only adds HfO₂ to HfO₂, which should shift nothing, yet its vacuum step lies 0.26 ± 0.05 V from that of the stack with no layer, for an unknown cause. So the zero of these shifts is unsure by about that much, and those from the blank were mostly more negative than the measured ones.", "r2SCAN": {"vacuum_step_hafnia_less_silica_eV": -2.279, "slab_gap_eV": 0.819, "highest_filled_state_shares": {"Si": 0.04, "O": 0.95, "Hf": 0.0, "Na": 0.01, "Tc": 0.0}, "lowest_empty_state_shares": {"Si": 0.0, "O": 0.47, "Hf": 0.03, "Na": 0.0, "Tc": 0.5}, "threshold_shift_V": 0.413, "largest_force_left_eV_per_angstrom": 0.134, "dopants": {"Na": {"effective_coordination_number": 4.09, "oxygen_bond_angstrom": 2.429, "share_of_its_oxygens_on_Si": 0.22, "share_of_its_oxygens_on_Hf": 0.56}, "Tc": {"effective_coordination_number": 3.92, "oxygen_bond_angstrom": 1.718, "share_of_its_oxygens_on_Si": 0.0, "share_of_its_oxygens_on_Hf": 0.52}}, "Si_O_Si_bridges": 47, "oxygens_on_one_Si": 2, "O_O_bonds": 0}, "structure_from_the_learned_potentials": {"cell_angstrom": [10.5, 10.5, 31.0], "elements": "Si O O O O Si O Si O O O O O O O O Si O O O O Si Si O Si Si Si Si O O O O O O O O O Si O O O Si Si O O O Si O Si Si Si Si O O Si O O O O O O O Si Si O O Si Si O Si O O O O O O O Hf O O O O O O Hf Hf Hf Hf Hf Hf Hf O O Hf Hf Hf Hf Hf Hf Hf Hf Hf Hf O O O O O Hf O O O Hf O O Hf O O O O O O O O O O O O O Hf O O Hf O O O O O Hf O O O O O O O O O O O Na Tc O Tc O O O O O O O Tc O O O O Tc O Na O O Tc O Tc", "tags": "000001100110010111111111100010001000000110111110011101001001010011111110221112121112121112222121111112212212211121221112221222122211222211122112111111111111111111111111111111", "positions_angstrom": [[9.438, 1.567, 7.174], [3.667, 6.087, 7.334], [10.252, 8.343, 5.554], [7.912, 2.169, 7.327], [0.241, 3.894, 8.456], [0.996, 8.165, 11.702], [4.785, 1.776, 11.762], [0.986, 3.529, 7.082], [6.335, 0.138, 7.089], [6.73, 5.801, 11.616], [4.626, 10.2, 10.27], [3.45, 8.221, 8.857], [4.907, 9.695, 5.197], [9.898, 2.782, 11.715], [9.073, 8.654, 8.053], [1.468, 4.024, 12.644], [0.523, 5.298, 12.159], [7.058, 0.758, 11.024], [0.582, 5.218, 10.546], [8.532, 10.279, 15.516], [2.549, 8.604, 11.368], [6.35, 6.948, 10.612], [7.545, 1.303, 12.487], [1.09, 6.754, 12.525], [9.948, 4.868, 9.449], [6.342, 1.71, 7.444], [2.511, 9.424, 8.267], [1.383, 8.343, 5.757], [0.367, 9.204, 12.805], [2.467, 2.821, 7.204], [5.47, 8.047, 7.137], [5.261, 2.635, 6.628], [7.551, 2.958, 12.428], [9.355, 0.16, 6.394], [1.267, 4.969, 6.408], [10.402, 2.577, 6.318], [9.43, 6.233, 8.794], [3.481, 10.419, 5.609], [10.253, 1.352, 8.568], [1.82, 10.374, 9.32], [5.475, 6.554, 9.261], [2.72, 5.62, 6.087], [4.83, 0.938, 13.207], [8.622, 4.221, 10.147], [5.77, 1.784, 9.016], [5.232, 7.947, 11.442], [0.971, 2.612, 11.995], [7.583, 8.795, 5.809], [6.082, 9.27, 6.274], [5.544, 1.051, 10.451], [4.112, 9.139, 11.43], [9.163, 7.722, 9.396], [2.229, 6.995, 5.324], [10.277, 0.23, 10.847], [9.071, 9.065, 6.465], [2.196, 9.582, 5.038], [1.024, 1.28, 12.949], [1.453, 8.596, 7.363], [3.56, 4.339, 5.421], [7.706, 7.799, 10.124], [3.37, 10.364, 7.249], [10.453, 8.036, 10.417], [4.518, 7.212, 8.146], [3.714, 2.834, 6.108], [8.904, 0.586, 13.001], [9.448, 5.091, 12.6], [10.374, 0.204, 12.461], [8.686, 3.894, 11.745], [3.114, 0.499, 17.297], [0.724, 0.957, 9.776], [1.552, 2.159, 10.525], [3.457, 1.497, 5.178], [0.24, 9.783, 23.935], [3.744, 2.01, 24.143], [1.835, 0.407, 21.871], [6.008, 10.448, 16.538], [7.563, 2.484, 20.384], [7.243, 0.537, 25.524], [4.148, 1.037, 21.183], [7.239, 9.783, 23.937], [10.041, 3.628, 17.939], [0.58, 6.246, 21.375], [5.791, 4.242, 19.906], [5.491, 6.944, 25.955], [9.398, 2.1, 19.739], [3.742, 0.536, 25.522], [7.186, 8.278, 21.51], [7.213, 4.338, 21.665], [1.819, 7.307, 20.32], [1.991, 8.374, 24.419], [8.992, 3.128, 24.439], [8.99, 4.502, 25.908], [1.992, 1.687, 25.959], [4.251, 4.767, 18.783], [5.491, 8.374, 24.419], [0.152, 9.726, 21.725], [1.906, 9.942, 18.451], [3.626, 9.711, 21.779], [4.644, 1.345, 16.555], [2.214, 2.054, 20.735], [5.522, 2.227, 20.309], [7.24, 5.794, 25.534], [3.74, 5.794, 25.533], [6.836, 6.313, 21.509], [8.99, 6.943, 25.954], [5.49, 9.748, 25.886], [6.622, 9.691, 20.088], [1.989, 4.502, 25.908], [5.492, 3.126, 24.44], [3.654, 2.986, 19.603], [8.575, 4.882, 19.929], [2.049, 8.342, 22.192], [0.241, 5.793, 25.532], [0.588, 8.884, 19.895], [3.739, 4.534, 23.954], [0.242, 0.537, 25.522], [1.985, 3.353, 22.302], [5.302, 8.563, 22.249], [0.89, 6.215, 18.654], [0.24, 4.535, 23.953], [5.491, 4.502, 25.908], [7.242, 4.536, 23.953], [9.593, 0.692, 21.05], [0.241, 2.012, 24.144], [8.994, 9.746, 25.887], [1.99, 6.943, 25.953], [4.226, 5.967, 17.019], [3.741, 7.258, 24.138], [0.24, 7.257, 24.136], [8.991, 8.373, 24.42], [5.663, 3.214, 22.238], [3.384, 6.036, 19.997], [1.993, 3.126, 24.439], [8.992, 1.686, 25.961], [7.241, 7.257, 24.136], [7.243, 2.012, 24.145], [7.182, 2.939, 15.32], [9.015, 3.629, 22.299], [0.313, 4.434, 21.908], [5.494, 1.686, 25.962], [1.992, 9.749, 25.888], [1.19, 1.092, 19.25], [9.007, 8.57, 22.287], [3.736, 9.782, 23.934], [3.142, 9.064, 19.893], [2.482, 8.238, 17.186], [5.047, 3.435, 16.979], [4.215, 1.506, 14.606], [0.554, 5.291, 15.986], [6.423, 0.838, 13.553], [5.637, 6.604, 13.346], [9.606, 0.465, 16.579], [5.154, 8.504, 18.139], [6.302, 9.724, 18.242], [6.864, 5.598, 15.867], [4.211, 9.964, 12.851], [4.758, 8.191, 15.356], [2.629, 6.669, 14.888], [0.288, 9.779, 17.106], [0.482, 3.251, 20.306], [2.322, 4.142, 17.72], [8.074, 6.252, 18.947], [5.636, 1.076, 18.609], [8.964, 6.19, 17.52], [8.424, 7.712, 19.816], [8.793, 1.158, 18.017], [6.051, 4.155, 15.587], [7.781, 9.054, 17.78], [4.335, 5.769, 22.141], [6.436, 6.191, 18.496], [5.113, 4.413, 14.208], [0.733, 4.828, 17.578], [10.404, 1.699, 15.782], [3.534, 7.321, 16.13]]}, "structure_after_r2SCAN": {"cell_angstrom": [10.5, 10.5, 31.0], "elements": "Si O O O O Si O Si O O O O O O O O Si O O O O Si Si O Si Si Si Si O O O O O O O O O Si O O O Si Si O O O Si O Si Si Si Si O O Si O O O O O O O Si Si O O Si Si O Si O O O O O O O Hf O O O O O O Hf Hf Hf Hf Hf Hf Hf O O Hf Hf Hf Hf Hf Hf Hf Hf Hf Hf O O O O O Hf O O O Hf O O Hf O O O O O O O O O O O O O Hf O O Hf O O O O O Hf O O O O O O O O O O O Na Tc O Tc O O O O O O O Tc O O O O Tc O Na O O Tc O Tc", "tags": "000001100110010111111111100010001000000110111110011101001001010011111110221112121112121112222121111112212212211121221112221222122211222211122112111111111111111111111111111111", "positions_angstrom": [[9.438, 1.567, 7.174], [3.667, 6.087, 7.334], [10.252, 8.343, 5.554], [7.912, 2.169, 7.327], [0.241, 3.894, 8.456], [0.973, 8.173, 11.685], [4.666, 1.617, 11.699], [0.986, 3.529, 7.082], [6.335, 0.138, 7.089], [6.822, 5.612, 11.528], [4.707, 10.026, 10.248], [3.45, 8.221, 8.857], [4.907, 9.695, 5.197], [9.734, 2.873, 11.726], [9.073, 8.654, 8.053], [1.317, 4.054, 12.685], [0.4, 5.326, 12.161], [7.02, 0.746, 11.031], [0.514, 5.213, 10.558], [8.092, 9.673, 15.214], [2.556, 8.52, 11.363], [6.389, 6.811, 10.573], [7.479, 1.347, 12.475], [0.982, 6.778, 12.53], [9.918, 4.852, 9.427], [6.342, 1.71, 7.444], [2.511, 9.424, 8.267], [1.383, 8.343, 5.757], [0.357, 9.24, 12.781], [2.467, 2.821, 7.204], [5.47, 8.047, 7.137], [5.261, 2.635, 6.628], [7.423, 2.996, 12.405], [9.355, 0.16, 6.394], [1.267, 4.969, 6.408], [10.402, 2.577, 6.318], [9.43, 6.233, 8.794], [3.481, 10.419, 5.609], [10.253, 1.352, 8.568], [1.83, 10.378, 9.345], [5.487, 6.504, 9.229], [2.72, 5.62, 6.087], [4.766, 0.791, 13.134], [8.562, 4.211, 10.058], [5.732, 1.726, 9.007], [5.253, 7.741, 11.455], [0.799, 2.666, 11.996], [7.583, 8.795, 5.809], [6.082, 9.27, 6.274], [5.513, 0.95, 10.413], [4.156, 8.965, 11.39], [9.162, 7.714, 9.383], [2.229, 6.995, 5.324], [10.226, 0.25, 10.837], [9.071, 9.065, 6.465], [2.196, 9.582, 5.038], [0.884, 1.342, 12.96], [1.453, 8.596, 7.363], [3.56, 4.339, 5.421], [7.711, 7.729, 10.141], [3.37, 10.364, 7.249], [10.438, 8.063, 10.402], [4.518, 7.212, 8.146], [3.714, 2.834, 6.108], [8.819, 0.584, 12.995], [9.31, 5.18, 12.555], [10.298, 0.224, 12.447], [8.484, 4.02, 11.684], [2.625, -0.019, 17.064], [0.71, 0.96, 9.78], [1.45, 2.194, 10.561], [3.457, 1.497, 5.178], [-0.264, 9.211, 23.675], [3.241, 1.437, 23.883], [1.328, -0.176, 21.61], [5.528, 9.963, 16.295], [7.07, 1.937, 20.12], [6.739, -0.036, 25.264], [3.644, 0.454, 20.931], [6.735, 9.21, 23.677], [9.556, 3.02, 17.709], [0.075, 5.65, 21.105], [5.294, 3.69, 19.713], [4.987, 6.371, 25.695], [8.893, 1.51, 19.467], [3.239, -0.037, 25.262], [6.685, 7.719, 21.25], [6.716, 3.775, 21.41], [1.307, 6.723, 20.067], [1.487, 7.802, 24.16], [8.488, 2.555, 24.179], [8.486, 3.929, 25.649], [1.489, 1.114, 25.699], [3.785, 4.206, 18.559], [4.988, 7.801, 24.159], [-0.354, 9.142, 21.454], [1.43, 9.379, 18.181], [3.12, 9.132, 21.516], [4.171, 0.925, 16.452], [1.712, 1.472, 20.477], [5.021, 1.663, 20.092], [6.737, 5.221, 25.274], [3.237, 5.222, 25.273], [6.355, 5.762, 21.26], [8.487, 6.37, 25.695], [4.986, 9.176, 25.626], [6.125, 9.134, 19.793], [1.485, 3.929, 25.648], [4.989, 2.553, 24.18], [3.173, 2.404, 19.334], [8.066, 4.343, 19.659], [1.549, 7.749, 21.929], [-0.263, 5.22, 25.272], [0.087, 8.292, 19.636], [3.236, 3.961, 23.694], [-0.262, -0.036, 25.263], [1.488, 2.773, 22.04], [4.8, 7.993, 21.979], [0.374, 5.589, 18.366], [-0.264, 3.962, 23.693], [4.987, 3.929, 25.648], [6.738, 3.963, 23.693], [9.08, 0.097, 20.767], [-0.262, 1.44, 23.884], [8.49, 9.174, 25.628], [1.486, 6.37, 25.693], [3.7, 5.507, 16.893], [3.238, 6.685, 23.878], [-0.263, 6.684, 23.876], [8.488, 7.8, 24.16], [5.184, 2.619, 22.001], [2.87, 5.446, 19.767], [1.49, 2.553, 24.179], [8.489, 1.113, 25.701], [6.737, 6.684, 23.877], [6.74, 1.439, 23.885], [7.169, 2.858, 15.4], [8.512, 3.055, 22.04], [-0.186, 3.843, 21.655], [4.99, 1.114, 25.702], [1.489, 9.176, 25.628], [0.693, 0.515, 18.989], [8.505, 7.995, 22.029], [3.233, 9.21, 23.675], [2.635, 8.485, 19.628], [1.939, 7.705, 16.885], [4.7, 3.02, 16.766], [4.001, 1.221, 14.511], [-0.006, 4.661, 15.726], [6.339, 0.893, 13.549], [5.904, 6.52, 13.386], [9.12, -0.15, 16.328], [4.61, 8.016, 17.86], [5.818, 9.172, 17.943], [6.199, 5.401, 15.619], [4.305, 9.766, 12.813], [4.207, 7.613, 15.05], [2.116, 5.954, 14.739], [-0.238, 9.152, 16.893], [-0.033, 2.648, 20.065], [1.853, 3.529, 17.408], [7.565, 5.717, 18.689], [5.161, 0.548, 18.376], [8.413, 5.636, 17.247], [7.933, 7.17, 19.564], [8.263, 0.539, 17.748], [5.766, 3.78, 15.413], [7.256, 8.418, 17.478], [3.836, 5.252, 21.897], [5.906, 5.636, 18.314], [5.002, 3.735, 13.927], [0.255, 4.196, 17.302], [9.977, 1.076, 15.59], [3.012, 6.759, 15.882]]}, "run_times": ["melt and quench of 2 cells with the learned potential PET-MAD, 64 runs (174 atoms): 2,402 to 5,936 s each on 4 vCPUs (AMD EPYC, Intel Xeon).", "r²SCAN relaxation, 128 runs (174 atoms): 200 to 1,229 s each on 16 vCPUs (AMD EPYC, Intel Xeon).", "HSE06 single point, 3 runs (174 atoms): 1,116 to 1,695 s each on 16 vCPUs (Intel Xeon)."]}